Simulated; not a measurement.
{"material": "amorphous Y₀.₆Si₀.₄O₁.₂₄N₀.₃₁ on 4H-SiC", "family": "amorphous insulators on GaN and silicon carbide", "design": {"channel": "4H-SiC", "host": "Y", "guest": "Si", "share": 0.4, "nitrogen": 0.2}, "what": "one cell of amorphous Y₀.₆Si₀.₄O₁.₂₄N₀.₃₁", "formula": "Y25N13O52Si17", "method": "Quenched from the melt with the learned potential PET-MAD, which also gave the vibrations, and relaxed with its cell in r²SCAN (our DFT code). The gap with vibrations is from one snapshot, so its difference from the gap at rest is noisy. A gap is at Γ. It passes over one filled level for every 20 anions, and up to as many empty ones that are spread over fewer than ten atoms. The optical permittivity is from r²SCAN in VASP.", "check_against_measurements": {"summary": "Barriers for holes were compared with 18 photoemission values from three groups, mostly of simple oxides on GaN. A change of insulator within one group's values was 0.63 eV off, against 1.03 eV for predicting no change, but among the metal oxides alone it was hardly better than predicting no change. Barriers for electrons failed the same check (1.6 eV off, no better than no change), and oxynitrides, the interface's own dipole and the other properties are unchecked.", "properties": {"barrier for holes": {"bar": "missed, with an error in a change of 0.63 eV, where 0.5 was allowed and predicting no change gives 1.03", "least_change_taken_as_resolved": "0.65 eV"}}, "failed": {"barrier for electrons": "an error in a change of 1.63 eV, against a bar of 0.50 and 1.60 for predicting no change"}}, "known_limit": "Against 12 measured cases on GaN and SiC, ten of this method's conduction edges were within about 0.8 eV, as often high as low. MgO's was about 3 eV too low, and that of an oxide of Al and Ti 1.5 eV too high. So a change in the barrier for electrons between insulators was no better than predicting none.", "caveats": ["By our own rule, a cell is partly crystallised if its cations' strongest Bragg peak is over half a perfect crystal's. Glassy ones have 0.15 to 0.4 of it, and some lie between.", "The hybrid's gaps of these glasses can miss those of real films by about 2 eV either way. Silica's is 9.9 eV against a measured 8.9 (Afanas'ev and Stesmans, 2000), and MgO's barriers on GaN are 2.3 eV for holes and 0.1 for electrons, against a measured 1.2 and 2.8 (Supardan and colleagues, 2019)."], "quench_ps": 13.8, "partly_crystallised": false, "density_g_cm3": 4.109, "optical_permittivity_zz": 3.477, "gap_ev": {"r2scan": 3.888, "hse06": 4.764, "dielectric_dependent_pbe0": 5.811, "dielectric_dependent_pbe0_with_vibrations": 5.654}, "cations": {"Si": {"anions_around": 4.0, "median_bond_angstrom": 1.645}, "Y": {"anions_around": 6.52, "median_bond_angstrom": 2.348}}, "largest_force_left_ev_angstrom": 0.04, "structure_from_learned_potential": {"lattice_angstrom": [[11.464, 0.0, 0.0], [0.0, 11.464, 0.0], [0.0, 0.0, 11.464]], "sites_fractional": [["O", 0.3535, 0.6207, 0.889], ["Y", 0.1289, 0.288, 0.9772], ["O", 0.6068, 0.853, 0.2287], ["O", 0.1972, 0.2775, 0.5145], ["Si", 0.5509, 0.1835, 0.6664], ["Si", 0.1974, 0.0723, 0.8518], ["Si", 0.2211, 0.6696, 0.8903], ["Y", 0.6817, 0.0321, 0.1786], ["Si", 0.8723, 0.3387, 0.855], ["Y", 0.7456, 0.2369, 0.4294], ["N", 0.5855, 0.1079, 0.7904], ["O", 0.8308, 0.451, 0.1417], ["O", 0.855, 0.6092, 0.9476], ["O", 0.565, 0.6585, 0.9959], ["O", 0.5153, 0.106, 0.5511], ["O", 0.4897, 0.2348, 0.1391], ["O", 0.8861, 0.1111, 0.5538], ["Y", 0.1978, 0.6295, 0.3335], ["O", 0.5832, 0.645, 0.3205], ["O", 0.3143, 0.7854, 0.1705], ["O", 0.0723, 0.1082, 0.2745], ["O", 0.739, 0.0425, 0.3935], ["O", 0.4932, 0.7912, 0.5607], ["Si", 0.8316, 0.3063, 0.1137], ["O", 0.1172, 0.9071, 0.1563], ["N", 0.7221, 0.2408, 0.1932], ["O", 0.3333, 0.066, 0.894], ["O", 0.1484, 0.398, 0.1397], ["O", 0.5132, 0.8848, 0.8684], ["N", 0.5839, 0.3348, 0.3681], ["O", 0.558, 0.0409, 0.016], ["O", 0.1165, 0.8317, 0.3852], ["Y", 0.7512, 0.508, 0.3334], ["Y", 0.4763, 0.6445, 0.159], ["Y", 0.479, 0.5863, 0.4904], ["Y", 0.7755, 0.6966, 0.5829], ["O", 0.7425, 0.9739, 0.8867], ["N", 0.6889, 0.6438, 0.7566], ["O", 0.9127, 0.6525, 0.719], ["Y", 0.2209, 0.004, 0.3129], ["O", 0.5504, 0.4009, 0.8764], ["Si", 0.9673, 0.4569, 0.4755], ["Y", 0.3659, 0.4385, 0.7843], ["O", 0.7538, 0.9379, 0.6044], ["O", 0.2124, 0.4579, 0.6613], ["O", 0.6837, 0.2378, 0.6261], ["O", 0.2819, 0.8646, 0.6313], ["Y", 0.3414, 0.3817, 0.1595], ["Si", 0.0619, 0.9088, 0.4921], ["N", 0.8033, 0.4475, 0.7883], ["Y", 0.3836, 0.9242, 0.0133], ["Y", 0.4139, 0.2638, 0.4674], ["Si", 0.3581, 0.8195, 0.5225], ["N", 0.4582, 0.2951, 0.6805], ["O", 0.3672, 0.9229, 0.4255], ["Y", 0.0684, 0.2954, 0.2861], ["Y", 0.997, 0.0599, 0.1113], ["O", 0.3151, 0.6971, 0.4668], ["Si", 0.604, 0.9934, 0.8855], ["O", 0.1231, 0.0939, 0.9722], ["O", 0.3351, 0.5496, 0.2373], ["Y", 0.5611, 0.9507, 0.4502], ["Y", 0.9501, 0.8111, 0.2579], ["O", 0.8954, 0.5823, 0.4644], ["N", 0.8935, 0.361, 0.3872], ["O", 0.9243, 0.9084, 0.442], ["Y", 0.0552, 0.2024, 0.619], ["Si", 0.1638, 0.8377, 0.7063], ["O", 0.472, 0.5556, 0.6794], ["O", 0.1648, 0.1874, 0.7761], ["Si", 0.6746, 0.7544, 0.3028], ["O", 0.3202, 0.3297, 0.9621], ["N", 0.5637, 0.4515, 0.1498], ["O", 0.9072, 0.2202, 0.7848], ["Y", 0.4805, 0.2245, 0.926], ["Si", 0.2117, 0.4198, 0.5226], ["Y", 0.0556, 0.5333, 0.7448], ["Si", 0.8161, 0.5968, 0.81], ["Si", 0.1788, 0.7824, 0.1215], ["Si", 0.8247, 0.9949, 0.4969], ["O", 0.2135, 0.7849, 0.9802], ["O", 0.788, 0.3081, 0.9711], ["N", 0.082, 0.682, 0.1717], ["Y", 0.7803, 0.087, 0.7362], ["Si", 0.4195, 0.1393, 0.2261], ["O", 0.526, 0.078, 0.2976], ["N", 0.3184, 0.2191, 0.2957], ["Y", 0.5183, 0.701, 0.8107], ["N", 0.966, 0.2511, 0.1132], ["N", 0.166, 0.7063, 0.7622], ["O", 0.9981, 0.3974, 0.8961], ["O", 0.0522, 0.8446, 0.6162], ["Si", 0.5954, 0.3243, 0.2185], ["O", 0.6688, 0.5422, 0.52], ["O", 0.7929, 0.6929, 0.2518], ["O", 0.1209, 0.0347, 0.5015], ["O", 0.1527, 0.9518, 0.7921], ["Y", 0.6333, 0.4382, 0.6895], ["O", 0.8545, 0.95, 0.1724], ["O", 0.3497, 0.0362, 0.1578], ["Y", 0.9984, 0.5373, 0.0625], ["Y", 0.6707, 0.4996, 0.9915], ["O", 0.3435, 0.4468, 0.4731], ["O", 0.9869, 0.3986, 0.6068], ["O", 0.7041, 0.8046, 0.4305], ["O", 0.1389, 0.5608, 0.931], ["N", 0.1108, 0.4788, 0.4279]]}, "structure_after_r2scan": {"lattice_angstrom": [[11.548, -0.023, 0.036], [-0.023, 11.458, -0.064], [0.036, -0.064, 11.345]], "sites_fractional": [["O", 0.3539, 0.6234, 0.8934], ["Y", 0.1278, 0.2914, 0.9777], ["O", 0.6092, 0.8539, 0.227], ["O", 0.1912, 0.2775, 0.509], ["Si", 0.5508, 0.1821, 0.6659], ["Si", 0.1985, 0.0733, 0.8517], ["Si", 0.222, 0.6699, 0.8911], ["Y", 0.6852, 0.0296, 0.1737], ["Si", 0.8716, 0.3394, 0.8544], ["Y", 0.7434, 0.2361, 0.4262], ["N", 0.5845, 0.1066, 0.7896], ["O", 0.8301, 0.4504, 0.1405], ["O", 0.8568, 0.6106, 0.9465], ["O", 0.5682, 0.6561, 0.9959], ["O", 0.5168, 0.1057, 0.5479], ["O", 0.4902, 0.2344, 0.1388], ["O", 0.8852, 0.1119, 0.5529], ["Y", 0.1977, 0.6311, 0.3335], ["O", 0.5823, 0.647, 0.3178], ["O", 0.3124, 0.7817, 0.1704], ["O", 0.0727, 0.1103, 0.2773], ["O", 0.7407, 0.0406, 0.3909], ["O", 0.4925, 0.7926, 0.5599], ["Si", 0.8314, 0.3052, 0.114], ["O", 0.1196, 0.909, 0.1587], ["N", 0.7214, 0.2417, 0.1946], ["O", 0.3337, 0.0662, 0.8916], ["O", 0.1505, 0.3955, 0.1438], ["O", 0.5136, 0.8837, 0.8677], ["N", 0.5818, 0.3356, 0.3698], ["O", 0.5562, 0.0419, 0.0158], ["O", 0.1179, 0.8318, 0.3869], ["Y", 0.751, 0.5088, 0.3346], ["Y", 0.474, 0.6438, 0.1572], ["Y", 0.4785, 0.5854, 0.488], ["Y", 0.7763, 0.6994, 0.5827], ["O", 0.7406, 0.9755, 0.8876], ["N", 0.6905, 0.6445, 0.7555], ["O", 0.9124, 0.649, 0.7162], ["Y", 0.2215, 0.0084, 0.3156], ["O", 0.5499, 0.4026, 0.876], ["Si", 0.9661, 0.4596, 0.4766], ["Y", 0.3659, 0.4378, 0.7852], ["O", 0.7531, 0.9391, 0.6047], ["O", 0.2114, 0.4527, 0.664], ["O", 0.6827, 0.2376, 0.6268], ["O", 0.2807, 0.8672, 0.6305], ["Y", 0.341, 0.3791, 0.1631], ["Si", 0.0616, 0.9083, 0.4945], ["N", 0.7996, 0.4463, 0.7902], ["Y", 0.3811, 0.924, 0.0094], ["Y", 0.4141, 0.2631, 0.4685], ["Si", 0.3588, 0.8203, 0.5218], ["N", 0.4571, 0.2924, 0.6825], ["O", 0.3683, 0.9222, 0.4234], ["Y", 0.0657, 0.2962, 0.2892], ["Y", 0.9997, 0.0597, 0.1127], ["O", 0.3157, 0.6961, 0.4682], ["Si", 0.6028, 0.9937, 0.885], ["O", 0.1269, 0.0977, 0.9746], ["O", 0.3368, 0.5481, 0.241], ["Y", 0.562, 0.9493, 0.4461], ["Y", 0.9491, 0.8112, 0.2587], ["O", 0.8962, 0.5854, 0.4631], ["N", 0.8914, 0.3627, 0.3885], ["O", 0.9251, 0.9072, 0.4442], ["Y", 0.0535, 0.2034, 0.6189], ["Si", 0.1643, 0.8373, 0.707], ["O", 0.4727, 0.5547, 0.6787], ["O", 0.1655, 0.1864, 0.7743], ["Si", 0.6755, 0.7542, 0.2993], ["O", 0.32, 0.3308, 0.9627], ["N", 0.5631, 0.4508, 0.1503], ["O", 0.9086, 0.2211, 0.7829], ["Y", 0.4792, 0.2255, 0.9247], ["Si", 0.2096, 0.419, 0.5222], ["Y", 0.0567, 0.535, 0.7452], ["Si", 0.8158, 0.5958, 0.8087], ["Si", 0.1779, 0.7832, 0.1226], ["Si", 0.8245, 0.9949, 0.4958], ["O", 0.2111, 0.7872, 0.9795], ["O", 0.7883, 0.304, 0.9702], ["N", 0.081, 0.6829, 0.1717], ["Y", 0.7794, 0.0888, 0.7365], ["Si", 0.4233, 0.1363, 0.226], ["O", 0.5314, 0.0777, 0.2946], ["N", 0.3214, 0.2136, 0.2979], ["Y", 0.5206, 0.699, 0.812], ["N", 0.9651, 0.2509, 0.1142], ["N", 0.1685, 0.705, 0.7613], ["O", 0.9957, 0.3992, 0.8972], ["O", 0.0516, 0.8436, 0.619], ["Si", 0.5946, 0.324, 0.2184], ["O", 0.6687, 0.5446, 0.5178], ["O", 0.7929, 0.6922, 0.2477], ["O", 0.119, 0.0349, 0.505], ["O", 0.1521, 0.9507, 0.7957], ["Y", 0.6331, 0.4379, 0.6882], ["O", 0.8576, 0.9501, 0.1717], ["O", 0.3534, 0.0324, 0.1583], ["Y", 0.9946, 0.5397, 0.0621], ["Y", 0.6718, 0.498, 0.9928], ["O", 0.3418, 0.4448, 0.4744], ["O", 0.9855, 0.4019, 0.6082], ["O", 0.7056, 0.8048, 0.4283], ["O", 0.1401, 0.5605, 0.9318], ["N", 0.1098, 0.4818, 0.4306]]}, "run_times": ["r²SCAN and HSE06 on the channel's crystal in our DFT code (8 atoms): 8 s on 16 vCPUs (Intel Xeon).", "melt, quench and vibrations of the glass with PET-MAD, 6 runs (107 atoms): 1,632 to 2,508 s each on 4 vCPUs (AMD EPYC).", "r²SCAN relaxation of the glass in our DFT code, 6 runs (107 atoms): 101 to 307 s each on 16 vCPUs (AMD EPYC, Intel Xeon).", "levels of the glass in our DFT code, once with HSE06 and twice with dielectric-dependent PBE0, 6 runs (107 atoms): 181 to 461 s each on 16 vCPUs (AMD EPYC, Intel Xeon).", "melt and quench of the insulator on the channel with PET-MAD, 10 runs (281 atoms): 1,162 to 1,492 s each on 16 vCPUs (AMD EPYC).", "r²SCAN relaxation of the stack in our DFT code, 10 runs (377 atoms): 168 to 832 s each on 16 vCPUs (AMD EPYC, Intel Xeon)."]}